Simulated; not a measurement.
{"formula": "InGeS3", "space_group": "P-31m", "property": "point defect", "of": {"defect": "S vacancy"}, "method": {"name": "r²SCAN+rVV10 supercell at one k-point, searched from several starting structures in PBEsol, corrected for its size, and set against HSE06's band edges", "program": "VASP 6.6.1, with our DFT code for the band edges and the permittivity, and pydefect 0.10.1 for the correction", "known_error": "Seven anion vacancies' levels were 0.6 eV from measured ones on average; formation energies were 0.5 eV off for Schottky and Frenkel pairs, nearly all in halides, and a like calculation of neutral oxygen vacancies was 0.8 eV off."}, "notes": ["Charges from +2 to −2 were calculated, in a supercell of 60 atoms whose images lie 10.9 Å apart. There, at one mean-value k-point, away from Γ, VASP relaxed 15 defect structures with PBEsol, and then, with r²SCAN+rVV10, the best at each charge that the defect held. A relaxation stops, often at its first step in the second functional, once it is predicted to gain under 4 meV more in the first or 8 meV in the second, and that gain is counted. One that runs out of steps may have up to 50 meV left. The size correction (after Kumagai and Oba) uses a static permittivity of 5.4 to 15.0 by axis.", "The remaining notes are on the crystal's structure and ground state.", "The gap in r²SCAN+rVV10 is typically 20 to 30% too narrow, by our tests."], "caution": "Some of these results are doubtful; see the notes after them.", "structure": {"cell": {"a": 6.298, "c": 6.549}, "sites": [["In", "2c", "1/3", "2/3", 0], ["Ge", "2e", 0, 0, 0.1782], ["S", "6k", 0.3433, 0, 0.2581]], "relaxed_in": "r²SCAN+rVV10", "starting_structure": "a calculated one from the Alexandria database"}, "values": {"host_band_gap_eV": 1.91, "stable_charges": [0], "transition_levels": [], "formation_energy_with_fermi_level_at_valence_band_top_eV": {"0": 1.0, "-1": 3.04, "-2": 5.05}, "formation_energy_with_fermi_level_in_mid_gap_eV": 1.0, "growth_for_these_energies": {"favours_the_defect": "most", "chemical_potentials_from_elements_at_0_K_eV": {"S": -0.61}, "in_equilibrium_with": ["elemental Ge", "solid In₂S₃ from the Materials Project"]}, "opposite_growth": {"chemical_potentials_from_elements_at_0_K_eV": {"S": -0.57}, "in_equilibrium_with": ["solid GeS₂ from the Materials Project", "solid In₂S₃ from the Materials Project"], "adds_to_formation_energy_eV": 0.03}}, "ground_state": {"method": "r²SCAN+rVV10", "program": "our DFT code", "energy_above_hull_meV_per_atom": 6, "magnetic_order": "none"}, "notes_on_the_results": {"notes": ["Aligned by the mean electrostatic potential, HSE06's valence-band top lies 0.31 eV below r²SCAN+rVV10's, and its conduction-band bottom 0.15 eV above r²SCAN+rVV10's, whose gap is 1.45 eV with the supercell's settings. Unless it is said below, a deep level stays put while those edges move, so its depth changes by that edge's shift.", "The defect is neutral at every Fermi level, with no level in the gap. No negative state was found to be stable in the gap (though the crossing (0/−1) lies only 0.12 eV inside the conduction band).", "At a charge of 0, its nearest Ge (at first 2.22 Å away) moves about 0.3 Å inwards, and its 2 nearest In (at first 2.67 Å away) move about 0.3 Å outwards.", "At a charge of −2 it or the atoms near it can rearrange, but the best such structure that was found misses being stable by 0.23 eV where it comes nearest: its nearest Ge (at first 2.22 Å away) moves about 0.25 Å inwards, and its 2 nearest In (at first 2.67 Å away) move by up to 0.3 Å inwards.", "These further numbers aren't settled. A state at a charge of +1 isn't counted, since a carrier is too loosely held for this method to be trusted on its energy. If it is counted, then by r²SCAN+rVV10's own states, at +2, +1, 0, −1 and −2, (+1/0) lies 0.12 eV above the valence-band top. A carrier in a wide orbital is counted from its band edge there, and moves with it from r²SCAN to HSE06. The energy of so spread a hole depends on the cell. At its one k-point, the perfect crystal's highest filled level lies 0.01 eV below the valence-band top.", "The remaining notes are on the crystal's structure and ground state.", "The crystal lies 6 meV per atom above another structure of this formula, one from our own calculations in space group R-3."]}, "run_times": {"this_property": ["Our DFT code, r²SCAN single point, 2 runs (10 atoms): 7 s (4×4×4 k-mesh) and 10 s (192 k-points) on 4 vCPUs (AMD EPYC).", "Our DFT code, r²SCAN single point with band energies, 2 runs (10 atoms, 4×4×4 k-mesh): 9 s (bands at 15 k-points) and 14 s (bands at 63 k-points) on 4 vCPUs (AMD EPYC).", "Our DFT code, HSE06 single point with band energies (10 atoms, 81 k-points, bands at 1 k-point): 60 s on 16 vCPUs (Intel Xeon).", "Our DFT code, r²SCAN single point with band energies (10 atoms, 96 k-points, bands at 4 k-points): 8 s on 4 vCPUs (Intel Xeon).", "Our DFT code, r²SCAN DFPT Γ-point phonons, permittivity and Born charges with their ground state (10 atoms, 81 k-points, further k-points of its own for the field's response): 93 s on 4 vCPUs (Intel Xeon 6975P-C).", "pydefect, finite-size charge corrections, 16 runs: 2 to 4 s each on 4 vCPUs, summing to 40 s.", "Its runs, timed or not, include those on the perfect crystal, and any on an element, but not those behind its hull of competing phases."]}}